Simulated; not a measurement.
{"formula": "Ba4In2Te2Se5", "space_group": "P4/mbm", "property": "point defect", "of": {"defect": "Ba vacancy", "site": ["Ba", "4g", 0.155, 0.655, 0]}, "method": {"name": "HSE06 supercell at one k-point, with the atoms held where r²SCAN+rVV10 left them after a search in PBEsol, and corrected for its size", "program": "VASP 6.6.1, with our DFT code for the band gap and the permittivities, and pydefect 0.10.1 for the correction", "known_error": "This sort of defect wasn't checked systematically, but donors' levels deeper than 0.1 eV were 0.3 eV from measured ones on average, and anion vacancies' 0.5 eV; it binds localised holes less deeply than our study in r²SCAN, by up to 2 eV in the widest gaps."}, "notes": ["Charges from +4 to −2 were calculated, in a supercell of 52 atoms whose images lie 12.2 Å apart. There, at one mean-value k-point, away from Γ, VASP relaxed 41 defect structures with PBEsol, and then, with r²SCAN+rVV10, the best at each charge that the defect held. A relaxation stops, often at its first step in the second functional, once it is predicted to gain under 4 meV more in the first or 8 meV in the second, and that gain is counted. One that runs out of steps may have up to 50 meV left. The size correction (after Kumagai and Oba) uses a static permittivity of 13.3 to 14.2 by axis. Of two sites it is on the one that is lowest at a charge of −2, by 0.24 eV in PBEsol. Its other charges were started only there, and on another site its levels may differ.", "Only the nearest neighbours are listed, so longer bonds may be left out.", "The remaining notes are on the crystal's structure and ground state.", "The gap in r²SCAN+rVV10 is typically 20 to 30% too narrow, by our tests.", "With spin–orbit coupling a gap in r²SCAN+rVV10 is usually too narrow, so it needn't be nearer the real one than the gap without."], "caution": "Some of these results are doubtful; see the notes after them.", "values": {"host_band_gap_eV": 2.67, "stable_charges": [0, -2], "further_charges_may_be_stable": true, "transition_levels": [{"charges": "0/-2", "above_valence_band_eV": 0.82, "below_conduction_band_eV": 1.84}]}, "structure": {"cell": {"a": 8.605, "c": 11.338}, "sites": [["Ba", "4e", 0, 0, 0.2867], ["Ba", "4g", 0.155, 0.655, 0], ["In", "4f", 0, 0.5, 0.345], ["Te", "4h", 0.1815, 0.6815, 0.5], ["Se", "2a", 0, 0, 0], ["Se", "8k", 0.3408, 0.8408, 0.1977]], "relaxed_in": "r²SCAN+rVV10", "starting_structure": "a calculated one from the Materials Project"}, "ground_state": {"method": "r²SCAN+rVV10", "program": "our DFT code", "energy_above_hull_meV_per_atom": 0, "magnetic_order": "none"}, "notes_on_the_results": {"notes": ["VASP then ran HSE06 on four of the defect's structures and on the perfect cell, with the atoms held. Those are the states that were stable in r²SCAN or might become so, and the hybrid hasn't tested any other charge. The valence-band top is the perfect cell's highest level, moved by r²SCAN's step from its k-point to the true top, and the gap of 2.7 eV is HSE06's by our DFT code. These values leave out spin–orbit coupling, which narrows the ground state's gap by 0.14 eV.", "As the Fermi level rises through the gap, the defect's charge goes from 0 to −2. (0/−2) lies 0.82 eV above the valence-band top and 1.84 eV below the conduction-band bottom. It takes more than one electron at once (negative U), and there the charge −1 lies 0.16 eV higher. No positive state was found to be stable in the gap.", "Counting from the valence-band top, the study from r²SCAN+rVV10's energies, in the same gap, has (0/−1) unsettled at 0.48 eV; (−1/−2) at 0.95 eV. That study's energy at a charge of −1 isn't plain r²SCAN's, whose self-interaction tends to spread a carrier. The trapped hole's energy is taken from its orbital, as calculated in the same structure without that carrier.", "At a charge of −2, its 8 nearest Se (at first 3.18 to 3.51 Å away) move by up to 0.2 Å outwards and 0.1 Å inwards, and its nearest Ba (at first 3.77 Å away) moves about 0.35 Å inwards. At a charge of 0, one Se atom nearby moves 2.4 Å, and then has 1 Se at 2.39 Å.", "With self-interaction taken out, the study in r²SCAN traps a hole 0.95 eV from the valence-band top, at a charge of −1. Methods can differ by half an eV or more on such a carrier, even on one structure.", "At a charge of 0 or above, the vacancy's holes can bond the anions around it in many ways. So further starting structures brought those anions together, or moved one towards the empty site. The most promising new structures, if any, were also relaxed in r²SCAN+rVV10, and count where it finds them clearly lower. A still lower one isn't ruled out. At a charge of +1, r²SCAN+rVV10's own state would be stable. It is left out, since this method can't put a further hole's energy on the same footing as the trapped first one's, so the defect may well turn positive.", "The study in r²SCAN has these doubts, which the hybrid hasn't tested. With the Fermi level at the conduction-band bottom, In on Ba's site and a distant vacancy of In together cost 0.8 eV less, so there this vacancy may turn into such a pair.", "HSE06 often makes so wide a gap too narrow, by a few tenths of an eV or, in the widest, by over 2 eV, so levels may lie further from one edge or both than is given, and one just inside the true gap may be missed.", "The remaining notes are on the crystal's structure and ground state.", "The ground state's band edges weren't searched for again with spin–orbit coupling, so its gap with that may be too wide."]}, "run_times": {"this_property": ["Our DFT code, r²SCAN single point, 2 runs (26 atoms): 15 s (18 k-points) and 37 s (54 k-points) on 4 vCPUs (Intel Xeon 6975P-C).", "Our DFT code, r²SCAN single point with band energies, 3 runs (26 atoms, 18 k-points): from 27 s (bands at 4 k-points) to 97 s (bands at 16 k-points) on 4 vCPUs, summing to 2.8 min.", "Our DFT code, r²SCAN single point with band energies (26 atoms, 18 k-points, bands at 25 k-points): 4 s on one H100 GPU.", "Our DFT code, HSE06 single point with band energies (26 atoms, 18 k-points, bands at 3 k-points): 3.9 min on 32 vCPUs (AMD EPYC).", "Our DFT code, r²SCAN single point with band energies (26 atoms, 32 k-points, bands at 4 k-points): 33 s on 4 vCPUs (Intel Xeon 6975P-C).", "Our DFT code, r²SCAN DFPT Γ-point phonons, permittivity and Born charges with their ground state (26 atoms, 36 k-points, further k-points of its own for the field's response): 2.1 min on 16 vCPUs (AMD EPYC).", "pydefect, finite-size charge corrections, 49 runs: 2 to 4 s each on 4 vCPUs (AMD EPYC), summing to 1.9 min.", "Its runs, timed or not, include those on the perfect crystal, and the semilocal search for the defect's structures."]}}